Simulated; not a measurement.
{"formula": "SbAs3Te6", "space_group": "P2_1/m", "property": "band gap", "method": {"name": "HSE06, without phonons or spin–orbit coupling, but for the values that name the coupling", "program": "dft"}, "notes": ["HSE06's band edges were sought on its k-mesh, at points where the ground state's bands lie at or near their edges, and where its own levels pointed to a narrower gap. So a place that symmetry doesn't fix is usually taken from those bands, and is only rough.", "The change that spin–orbit coupling makes to the gap is from HSE06 made self-consistent with it.", "In our tests on 16 gaps under 4 eV, HSE06 with the coupling was 0.2 eV narrower than measured on average, and it can be 1 eV narrower in an ionic crystal.", "Coordinates of k are in the reciprocal axes of the conventional cell."], "caution": "The crystal's structure or ground state is in some doubt; see the notes after the results.", "values": {"band_gap_eV": 0.67, "gap_type": "indirect", "valence_top_at": "near k = (0.49, 0.15, −0.43)", "conduction_bottom_at": "near k = (0.07, 0, −0.28)", "least_direct_gap_eV": 0.76, "least_direct_gap_at": "near k = (0.05, 0, 0.25)", "band_gap_with_spin_orbit_eV": 0.54, "least_direct_gap_with_spin_orbit_eV": 0.58}, "structure": {"cell": {"a": 12.136, "b": 4.08, "c": 13.205, "beta": 106.78}, "sites": [["Sb", "2e", 0.1647, 0.25, 0.4679], ["As", "2e", 0.363, 0.25, 0.9466], ["As", "2e", 0.583, 0.25, 0.6301], ["As", "2e", 0.9167, 0.25, 0.1557], ["Te", "2e", -0.0016, 0.25, 0.6368], ["Te", "2e", 0.1361, 0.25, 0.9863], ["Te", "2e", 0.2552, 0.25, 0.2878], ["Te", "2e", 0.5699, 0.25, 0.8961], ["Te", "2e", 0.612, 0.25, 0.4407], ["Te", "2e", 0.7276, 0.25, 0.214]], "relaxed_in": "r²SCAN+rVV10", "starting_structure": "a calculated one from the Alexandria database"}, "ground_state": {"method": "r²SCAN+rVV10", "program": "dft", "energy_above_hull_meV_per_atom": 31, "band_gap_eV": 0.43, "band_gap_with_spin_orbit_eV": 0.36, "magnetic_order": "none"}, "notes_on_the_results": {"notes": ["The coupling changes the ground state's gap, and its direct gaps on average, by so little that the bands are taken not to be inverted by it.", "The remaining notes are on the crystal's structure and ground state.", "The ground state's band edges weren't searched for again with spin–orbit coupling, so its gap with that may be too wide."], "on_the_method": {"known_error": "In our tests on 27 semiconductors to which it gave under 1 eV, HSE06 missed the measured gap by 0.2 eV on average."}}, "run_times": {"this_property": ["HSE06 single point with band energies (20 atoms, 30 k-points, bands at 8 k-points): 70 s on 32 vCPUs (AMD EPYC).", "HSE06 single point with band energies, 2 runs (20 atoms): 67 s (15 k-points, bands at 8 k-points) and 1.9 min (8 k-points, bands at 7 k-points) on 16 vCPUs.", "HSE06+SOC single point with band energies (20 atoms, 15 k-points, bands at 4 k-points): 19 min on 8 vCPUs (AMD EPYC).", "Together these used 4.0 vCPU-hours."]}}